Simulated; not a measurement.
{"formula": "Sr2LaRuO6", "space_group": "P2_1/c", "property": "Bader charges", "method": {"name": "r²SCAN, with Bader's analysis of the density", "program": "our DFT code", "known_error": "In our tests on over 100 crystals, our DFT code's and VASP's mean charges of an element differed by 0.01 e in the median, and by about 0.3 e at most, in perchlorates, where our DFT code's match a calculation with all the electrons."}, "notes": ["A Bader charge is not an oxidation state: in a salt it's usually smaller, and in an alloy it also counts how the atoms share the space.", "Our own script averages the atoms' charges, and gives any maximum of the density on a bond between two like atoms of a non-metal or metalloid to those atoms.", "The remaining notes are on the crystal's structure and ground state.", "r²SCAN can choose the wrong magnetic order, or give one to a crystal that really has none."], "caution": "The crystal's structure or ground state is in some doubt; see the notes after the results.", "structure": {"cell": {"a": 5.857, "b": 5.997, "c": 10.134, "beta": 124.49}, "sites": [["Sr", "4e", 0.2641, 0.0468, 0.7502], ["La", "2a", 0, 0, 0], ["Ru", "2d", 0.5, 0, 0.5], ["O", "4e", 0.1832, 0.0331, 0.2761], ["O", "4e", 0.2784, 0.6858, 0.0466], ["O", "4e", 0.3742, 0.2314, 0.054]], "relaxed_in": "r²SCAN", "starting_structure": "a calculated one from the Alexandria database"}, "values": {"mean_charges_e": {"Sr": 1.62, "La": 2.07, "Ru": 2.15, "O": -1.24}, "mean_basin_volumes_Å3": {"Sr": 16.9, "La": 17.9, "Ru": 9.9, "O": 14.2}}, "ground_state": {"method": "r²SCAN", "program": "our DFT code", "energy_above_hull_meV_per_atom": 25, "magnetic_order": "antiferromagnetic"}, "notes_on_the_results": {"notes": ["The remaining notes are on the crystal's structure and ground state.", "Without a U, the gap in r²SCAN of a compound with moments on an open d shell can be several times too narrow.", "The ground state leaves out spin–orbit coupling, which is strong on Ru, and can change or remove the moments, and with them the order and any gap."]}, "run_times": {"this_property": ["Our DFT code, r²SCAN single point with Bader charges (20 atoms, 140 k-points, spin-polarised): 57 s on 16 vCPUs (AMD EPYC)."]}}